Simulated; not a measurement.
{"formula": "LuTiGe", "space_group": "P4/nmm", "property": "optical response and colour of a metal", "method": {"name": "r²SCAN", "program": "dft", "known_error": "In our tests on 21 metals, its reflectance near 633 nm missed the measured one by 4 percentage points in the median, but by 19 to 28 in copper, TiN and AuAl₂, and in an earlier test by 38 in VN."}, "notes": ["The spectrum is that of independent particles, without local fields or spin–orbit coupling. The free electrons' damping isn't calculated, but taken as 0.1 eV. The transitions between bands are smeared by 0.1 eV, and their lifetimes, which would smooth peaks and dips, are left out.", "A reflectance is a flat surface's at normal incidence, and the colour is that of its mirror reflection in daylight. They and ε are means over polarisations. The film is free-standing and has that mean ε, and the sunlight is AM1.5G. The sphere is far smaller than the wavelength, and a value for a range is a mean over photon energy. The dip is the lowest clear local minimum from 390 to 750 nm, and its place is only rough.", "These are the figures of the magnetic order that is given, and can change much with that order. The plasma energy and colour can be far off if the moments are false.", "The lowest plasmon is taken as the first energy at which ε₁ rises through zero with an ε₂ under 2, or under 5 if that zero is sharp. The strongest peak of energy loss can lie far higher. Over 8 eV ε₁ often grazes zero, so the plasmon can be many eV wide, and another zero could have counted. Its energy hasn't been tested against measurement.", "The remaining notes are on the crystal's structure and ground state.", "r²SCAN can give a metal moments that are too large, or that the real one lacks, and can choose the wrong order."], "caution": "The crystal's structure or ground state is in some doubt; see the notes after the results.", "values": {"unscreened_plasma_energy_of_free_electrons_eV": 2.84, "least_unscreened_plasma_energy_over_polarisations_eV": 1.64, "polarisation_of_plasmon_and_onset": "across c", "lowest_plasmon_eV": 16.19, "interband_onset_eV": null, "reflectance_percent": {"450 nm": 53, "550 nm": 49, "633 nm": 43, "650 nm": 42}, "permittivity_at_633_nm": {"ε1": 11, "ε2": 15}, "dip_in_reflectance": {"wavelength_nm": 670, "reflectance_percent": 41}, "interband_ε2": {"0.5 eV": 23, "0.75 eV": 20, "1 eV": 19, "1.25 eV": 20, "1.5 eV": 21, "2 eV": 16, "3 eV": 13, "5 eV": 8.2}, "colour_CIELAB": {"L*": 75, "a*": 0, "b*": -4, "C*": 4}, "sunlight_absorbed_by_an_opaque_piece_percent": 52, "daylight_through_a_10_nm_film_percent": 24, "width_of_hyperbolic_range_eV": 0.0, "absorption_of_a_small_sphere_in_water_um2_per_um3": {"400 to 700 nm": 13, "700 to 1350 nm": 5.5}, "mean_interband_ε2_from_800_to_2500_nm": 20}, "structure": {"origin_choice": 2, "cell": {"a": 3.986, "c": 7.513}, "sites": [["Lu", "2c", 0.25, 0.25, 0.3471], ["Ti", "2a", 0.75, 0.25, 0], ["Ge", "2c", 0.25, 0.25, 0.7483]], "relaxed_in": "r²SCAN", "starting_structure": "a calculated one from the Materials Project"}, "ground_state": {"method": "r²SCAN", "program": "dft", "energy_above_hull_meV_per_atom": 0, "magnetic_order": "ferromagnetic"}, "notes_on_the_results": {"notes": ["The free electrons' plasma energy is 2.84 eV (3.3 across c and 1.6 along c). The plasmon is given for light polarised across c, where the crystal conducts best. That polarisation's ε₁ first rises through zero at 0.63 eV, but with an ε₂ of 22 that is too damped to count as a plasmon. The lowest zero that is sharp, or has little loss, is the plasmon at 16.19 eV.", "Up to 8 eV, the mean ε₂ of the transitions between bands has local peaks of 23 at 0.6 eV, 22 at 1.4 eV, 20 at 2.2 eV and 9.8 at 6.9 eV. For light polarised across c, the ε₂ of the transitions between bands is already over 1 at 0.3 eV, the lowest energy that is looked at, so no onset is given. A clear window, in which it stays under 1 just above the plasmon, is looked for only where the plasmon lies under 5 eV.", "At 633 nm, depending on the polarisation, it reflects 44% across c and 42% along c, a contrast of 3 points by the unrounded values.", "Between 0.5 and 5 eV, a small sphere of it in water absorbs with its most prominent peak at 1.72 eV, where its cross-section for each volume is 8.9 μm² per μm³ and ε is 1.9 + 15i for the polarisation that absorbs most. By 5 eV that cross-section has risen further, to 46. The sphere's plasmon needs ε₁ near −3.5 and a small ε₂.", "From 3.03 eV to 3.42 eV, ε₁ is negative for one polarisation and positive for another, and that is the widest of several such stretches. But to count as hyperbolic it has to be larger in size than ε₂ in both, and no such range is 0.05 eV wide. Within that stretch it comes nearest at 3.37 eV, where ε is −0.56 + 8.7i across c and 0.61 + 8.9i along c.", "The remaining notes are on the crystal's structure and ground state.", "Learned potentials relaxed some other structures of this formula and put them higher, and DFT didn't calculate them, so one may still be lower."]}, "run_times": {"this_property": ["r²SCAN single point with independent-particle optics (6 atoms, 1,024 k-points, 55 empty bands, spin-polarised): 28 min on 4 vCPUs (AMD EPYC)."]}}